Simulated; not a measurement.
{"material": "A free film of monoclinic (P2₁/c) Hf0.5Zr0.5O2 with (001) faces, 6 layers of cations thick, at -1.5% biaxial strain, bare", "series": ["A free film of monoclinic (P2₁/c) Hf0.5Zr0.5O2 with (001) faces, 6 layers of cations thick, bare. What changes is the strain.", "A free film of a compound in the phase monoclinic (P2₁/c) with (001) faces, 6 layers of cations thick, at -1.5% biaxial strain, bare. What changes is the compound.", "A free film of Hf0.5Zr0.5O2 with faces that come from the fluorite cube's {100}, 6 layers of cations thick, at -1.5% biaxial strain, bare. What changes is the phase and its face."], "method": "Plane-wave PAW DFT in VASP 6.6.1, with static nuclei and a 600 eV cutoff, on a neutral periodic film of Hf6Zr6O24 with 14 Å of vacuum and a dipole correction. It was cut from the crystal's r²SCAN+rVV10 structure (indexed on a cell of 5.109, 5.208 and 5.269 Å at 90.0°, 99.2° and 90.0°), with a face of 5.032 × 5.130 Å at 90.0°. Hf and Zr fill alternate planes, which cross the film. Energies are on a 2×2 k-mesh that is shifted off Γ. Levels are on a 2×2 one with Γ, which can miss a band's edge, and so are HSE06's energies, as differences from r²SCAN+rVV10's. One-shot HSE06 is HSE06's energy and levels on r²SCAN+rVV10's orbitals, without self-consistency. There is no vibrational energy, substrate or electrode. The learned potential PET-MAD, with an electrostatic term of ours, relaxed 354 arrangements of a face on 1 cut between the layers of cations, with the inside held, and then 10 whole films. It also relaxed 5 starts made from the forms that like films take at another thickness or strain, in a smaller cell or in a like compound, or from its own with Hf and Zr exchanged. With steps from PET-MAD, r²SCAN+rVV10 relaxed 1 structure. No larger cell was searched, and no other phase unless this film or a like one fell into it. Every atom was free, with no symmetry. The other functionals' values are single points on that structure and on its crystal's. By our own marks, a film keeps its phase if at most a twentieth of its middle layers' bonds break, as few are new, and as vectors they lie within 0.42 Å of the crystal's on average. A bond that moves by over 1.2 Å counts as broken.", "known_errors": ["r²SCAN+rVV10's bare surface energies, as means over Wulff shapes, against 17 measured on oxides, nearly all by calorimetry on powders: 28% off on average (our mark is 25%), and 7 are too large in size; the changes between them are 79% off (mark 50%), and 37 of 49 go the right way. This missed our marks. The measurements disagree too: monoclinic ZrO2 has 3.45 J/m² by its heat of solution (Radha et al., 2009), and 1.93 by that of adsorbing water (Drazin and Castro, 2015).", "r²SCAN+rVV10's shifts of the outer atoms, against 18 from diffraction on TiO2, Al2O3, MgO and ZnO: 64% off on average (our mark is 40%), and 12 are too large in size; 16 of 18 have the right sign. This missed our marks.", "The crystals' ionisation energies in HSE06, one-shot or self-consistent, against 9 from photoemission on oxides and GaN: 7% off on average (our mark is 10%), and 3 are too large in size; the changes between them are 71% off (mark 50%), and 24 of 27 go the right way. This missed our marks.", "A search with twice the effort, from another seed, found a lower form, by over 0.02 J/m², in 0 of 40 bare films that keep their phase. The largest gain was 0.00 J/m², or 0% of their mean surface energy.", "The records give the forms so found, but a film with no such start may have missed as much.", "In PBEsol, Quantum ESPRESSO's energies for each area differ from VASP's by 1.1% on average, in 82 of our bare films.", "On average over the 306 of our bare Hf0.5Zr0.5O2 films that had both, one-shot HSE06 differs from self-consistent HSE06 by 0.2% in the energy for each area, +0.05 eV (+0.6%) in the ionisation energy and +0.13 eV (+2.4%) in the gap."], "thickness_at_the_crystal's_density_nm": 1.59, "r²SCAN+rVV10_phase": "Of the 42 bonds that its middle has as cut, it has broken 0, and it has made 0 new. As vectors they lie 0.16 Å from the crystal's. The coordination there is 6.5. So it keeps its phase.", "energies": {"about": "The film's energy over that of its crystal under the same strain, for the area of its two faces, so it's their mean.", "surface_energy_J_per_m2": {"r²SCAN+rVV10": 1.855, "r²SCAN": 1.598, "PBEsol": 1.562, "LDA": 1.867, "one-shot HSE06": 1.479, "HSE06": 1.477, "spread_as_percent_of_the_main_value": 21}, "the_compound's_usual_phase": "monoclinic (P2₁/c)", "the_film's_energy_over_that_phase's_crystal_meV_per_cation": {"r²SCAN+rVV10": 520.3, "r²SCAN": 455.4, "PBEsol": 437.2, "LDA": 501.5, "one-shot HSE06": 415.3, "HSE06": 414.8}, "its_own_crystal's_part_of_that_meV_per_cation": {"r²SCAN+rVV10": 22.1, "r²SCAN": 26.2, "PBEsol": 17.8, "LDA": 0.2, "one-shot HSE06": 18.2, "HSE06": 18.3}}, "r²SCAN+rVV10_stress": {"about": "The film's stress beyond its crystal's, as the mean of its two faces. It's positive where a face would shrink, and x is along the cell's first axis.", "surface_stress_N_per_m": {"xx": 3.39, "yy": 5.99, "xy": 5.43}, "the_crystal's_own_GPa": {"xx": -6.42, "yy": -7.1, "xy": 0.0}}, "levels_eV": {"the_top's_vacuum_over_the_bottom's": {"r²SCAN+rVV10": 0.12, "r²SCAN": 0.12, "PBEsol": 0.11, "LDA": 0.1, "HSE06": 0.11}, "about_the_edges": "Against the vacuum beside each face. The film's own edges are its last filled and first empty levels, wherever in the film they lie. The crystal's edges are those of the bulk, placed by the mean potential at the middle layers' cations, so they leave out surface states and confinement.", "the_film's_own_edges": {"r²SCAN+rVV10": {"top": {"ionisation_energy": 7.48, "electron_affinity": 3.56}, "bottom": {"ionisation_energy": 7.36, "electron_affinity": 3.45}, "gap": 3.91}, "one-shot HSE06": {"top": {"ionisation_energy": 8.25, "electron_affinity": 3.12}, "bottom": {"ionisation_energy": 8.13, "electron_affinity": 3.0}, "gap": 5.13}, "HSE06": {"top": {"ionisation_energy": 8.2, "electron_affinity": 3.18}, "bottom": {"ionisation_energy": 8.08, "electron_affinity": 3.06}, "gap": 5.02}}, "the_crystal's_edges": {"r²SCAN+rVV10": {"top": {"ionisation_energy": 7.89, "electron_affinity": 3.54}, "bottom": {"ionisation_energy": 7.77, "electron_affinity": 3.42}, "gap": 4.35}, "one-shot HSE06": {"top": {"ionisation_energy": 8.62, "electron_affinity": 3.09}, "bottom": {"ionisation_energy": 8.5, "electron_affinity": 2.97}, "gap": 5.53}, "HSE06": {"top": {"ionisation_energy": 8.6, "electron_affinity": 3.16}, "bottom": {"ionisation_energy": 8.49, "electron_affinity": 3.05}, "gap": 5.44}}}, "r²SCAN+rVV10_structure": {"about": "Coordinations are Hoppe's effective ones, with their weighted bond lengths. An anion's charge is Bader's, with its hydrogens'. A face's anions are those down to 1.2 Å under its outer layer of cations.", "space_group_within_0.05_A": "P1", "its_cut_leaves_two_like_faces": true, "the_crystal": {"coordination": 6.7, "bond_A": 2.12, "bader_charge_e": 2.66, "anions": ["4 O on 3 cations at 2.07 Å, -1.30 e", "4 O on 4 cations at 2.19 Å, -1.36 e"]}, "layers_of_cations_from_the_top": {"coordination": [4.9, 6.2, 6.5, 6.5, 6.2, 4.8], "bond_A": [2.05, 2.11, 2.116, 2.116, 2.108, 2.051], "bader_charge_e": [2.59, 2.66, 2.66, 2.66, 2.66, 2.59]}, "spacings_between_them_A": [2.68, 2.671, 2.667, 2.672, 2.675], "their_changes_from_the_crystal's_percent": [1.5, 1.1, 1.0, 1.1, 1.3], "each_face's_anions_and_any_foreign_ones_inside": {"top": ["2 O on 2 cations at 2.02 Å, -1.27 e", "1 O on 3 cations at 2.06 Å, -1.28 e", "1 O on 4 cations at 2.23 Å, -1.36 e"], "bottom": ["2 O on 2 cations at 2.02 Å, -1.27 e", "1 O on 3 cations at 2.06 Å, -1.28 e", "1 O on 4 cations at 2.23 Å, -1.36 e"]}, "cell_A": [[5.032, 0.0, 0.0], [0.0, 5.13, 0.0], [0.0, 0.0, 29.4]], "fractional_positions": {"O": "0.4200 0.7096 0.7623; 0.9663 0.2066 0.7532; 0.9041 0.7146 0.7040; 0.4996 0.2537 0.6917; 0.4252 0.7627 0.6735; 0.0348 0.3064 0.6593; 0.9605 0.8075 0.6143; 0.5776 0.2539 0.5973; 0.4889 0.7455 0.5844; 0.1118 0.1972 0.5678; 0.0366 0.6918 0.5240; 0.6562 0.2455 0.5056; 0.5657 0.7541 0.4939; 0.1897 0.3037 0.4772; 0.1166 0.8078 0.4330; 0.7319 0.2584 0.4153; 0.6448 0.7504 0.4022; 0.2638 0.2024 0.3871; 0.1957 0.6959 0.3406; 0.7920 0.2350 0.3264; 0.7252 0.7418 0.3079; 0.3181 0.2826 0.2974; 0.2694 0.7941 0.2467; 0.8064 0.2791 0.2377", "Zr": "0.6627 0.9635 0.7322; 0.7177 0.5414 0.6425; 0.7947 0.9595 0.5520; 0.8740 0.5409 0.4612; 0.9566 0.9596 0.3698; 0.0334 0.5273 0.2758", "Hf": "0.1949 0.4720 0.7227; 0.2735 0.0427 0.6300; 0.3551 0.4595 0.5388; 0.4344 0.0430 0.4481; 0.5084 0.4609 0.3578; 0.5641 0.0365 0.2698"}}, "run_times": ["a crystal's r²SCAN+rVV10 relaxation in VASP, with steps from PET-MAD, 7 runs (12 to 24 atoms): 246 to 776 s each on 16 vCPUs (AMD EPYC, Intel Xeon).", "a search of the faces with the learned potential PET-MAD, 2 runs (36 atoms): 115 to 180 s each on 16 vCPUs (Intel Xeon).", "a film's r²SCAN+rVV10 relaxation in VASP, with steps from PET-MAD (36 atoms): 583 s on 16 vCPUs (Intel Xeon).", "relaxations with the learned potential PET-MAD (36 atoms): 62 s on 8 vCPUs (AMD EPYC).", "a film's single points in VASP, in r²SCAN+rVV10, r²SCAN, PBEsol and the LDA, with Bader's charges by critic2 (36 atoms): 510 s on 16 vCPUs (AMD EPYC).", "a film's one-shot HSE06 single point in VASP, after one in r²SCAN+rVV10 (36 atoms): 473 s on 16 vCPUs (AMD EPYC).", "a film's HSE06 single point in VASP, after one in r²SCAN+rVV10 (36 atoms): 1,750 s on 32 vCPUs (AMD EPYC).", "a crystal's single points in VASP, in r²SCAN+rVV10, r²SCAN, PBEsol and the LDA, with Bader's charges by critic2, 2 runs (12 atoms): 202 to 230 s each on 8 vCPUs (AMD EPYC).", "a crystal's one-shot HSE06 single point in VASP, after one in r²SCAN+rVV10, 4 runs (12 atoms): 151 to 210 s each on 8 vCPUs (AMD EPYC).", "a crystal's HSE06 single point in VASP, after one in r²SCAN+rVV10, 2 runs (12 atoms): 619 to 1,001 s each on 16 vCPUs (AMD EPYC, Intel Xeon).", "a crystal's single points in VASP, in r²SCAN+rVV10, r²SCAN, PBEsol and the LDA, with Bader's charges by critic2, 2 runs (12 atoms): 261 to 322 s each on 16 vCPUs (AMD EPYC).", "a crystal's HSE06 single point in VASP, after one in r²SCAN+rVV10, 2 runs (12 atoms): 861 to 929 s each on 32 vCPUs (AMD EPYC)."]}